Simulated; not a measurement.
{"formula": "Fe3Rh2", "space_group": "P4/mmm", "property": "magnetic ground state among collinear orders", "method": {"name": "r²SCAN", "program": "dft", "known_error": "On metals of V to Ni other than oxides and halides in our tests, it told rightly whether a magnet has a net moment or is an antiferromagnet in 82 of 96, made strong magnets' net moments 14% too large on average, and gave moments to 13 of 22 that have no magnetic order. Its competing phases and elements may have used any of our builds. Put on one zero, their energies agreed within 0.13 meV per atom in nine of ten, but about one magnetic run in fifty ended in another state."}, "notes": ["The moments are spins alone, and a site's is that within a sphere whose radius is about 0.4 of its atom's shortest bond.", "A label such as Fe1 counts that element's sites, in the structure's order.", "Moments that are too large can reverse the polarisation's sign, as they do in iron.", "r²SCAN puts the magnetic metals Cr, Fe and Co too low in energy beside many of their compounds, so one that has been made can seem unstable, most of all where that element is among its competing phases.", "In our tests r²SCAN made most magnetic metals' net moments too large, a few by over half. A weak moment can be several times too large, and even a large one may not be real."], "caution": "Some of these results are doubtful; see the notes after them.", "values": {"magnetic_order": "ferromagnetic", "kind_of_order_is_decided_in_this_method": true, "net_moment_μB_per_formula_unit": 11.46, "magnetisation_T": 2.04, "site_moments_μB": {"Fe1": 3.43, "Fe2": 2.76, "Fe3": 3.43, "Fe4": 3.18, "Rh1": 1.1, "Rh2": 1.05}, "spin_polarisation_at_fermi_level_percent": -66, "list_of_orders": [{"order": "parallel spins", "energy_meV_per_magnetic_atom": 0}, {"order": "spins opposed in none of the Fe2–Fe4 pairs at 2.51 Å, none of the Fe3–Fe4 pairs at 3.02 Å and all of the Fe1–Fe3 pairs at 3.04 Å", "energy_meV_per_magnetic_atom": 51}, {"order": "spins opposed in none of the Fe2–Fe4 pairs at 2.51 Å, all of the Fe3–Fe4 pairs at 3.02 Å and none of the Fe1–Fe3 pairs at 3.04 Å", "energy_meV_per_magnetic_atom": 83}, {"order": "spins opposed in all of the Fe2–Fe4 pairs at 2.51 Å, none of the Fe3–Fe4 pairs at 3.02 Å and none of the Fe1–Fe3 pairs at 3.04 Å", "energy_meV_per_magnetic_atom": 304}]}, "measured": ["Measured on Fe0.6Rh0.4 (alloy): saturation moment per atom 2.26 μB (0 K)."], "structure": {"cell": {"a": 2.964, "c": 14.884}, "sites": [["Fe", "1a", 0, 0, 0], ["Fe", "1d", 0.5, 0.5, 0.5], ["Fe", "2g", 0, 0, 0.2044], ["Fe", "2g", 0, 0, 0.4074], ["Rh", "2h", 0.5, 0.5, 0.1017], ["Rh", "2h", 0.5, 0.5, 0.3043]], "relaxed_in": "r²SCAN", "starting_structure": "a calculated one from the Alexandria database"}, "ground_state": {"method": "r²SCAN", "program": "dft", "energy_above_hull_meV_per_atom": 7}, "notes_on_the_results": {"notes": ["By their coarse meshes of k-points, the list's energies can be several meV off.", "The polarisation is averaged over about 0.1 eV, and is negative since it favours the minority spin.", "This is the lowest state found from 27 collinear starts. The list's distances and energies, per Fe, are from rougher runs with fewer k-points, on the structure relaxed from parallel spins. With the two compared states relaxed and with the full k-points, the best other state lies 48 meV per Fe higher. The list leaves out further states, from +102 up.", "The ground state leaves out spin–orbit coupling, which is strong on Rh, and can change or remove the moments, and with them the order and any gap."]}}